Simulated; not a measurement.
{"formula": "BaCe(CO3)2F", "space_group": "R-3m", "property": "band gap and magnetic moments under pressure", "method": {"name": "r²SCAN+U (U = 1 eV on Ce), from cells of slightly less and more volume with the shape and atoms relaxed, at 0 K", "program": "dft", "known_error": "In our tests of r²SCAN on nine mostly stiff crystals without moments, the gap's dE/d ln V was on average 1.0 eV from the measured one and its dE/dP 7 meV per GPa, though a soft crystal's error per GPa can be many times that, and those tests say nothing of a magnet's slopes."}, "notes": ["The remaining notes are on the crystal's structure and ground state.", "In our tests on UO₂, CeO₂ and CeF₃, the gap in r²SCAN+U was about 1 to 3 eV too narrow (against the measured gaps in Chen and Kaltsoyannis, J. Phys. Chem. C 126, 11426, 2022; Lukens et al., Chemical Science, 2023; and Itoh et al., Journal of Luminescence, 2009).", "r²SCAN+U can choose the wrong magnetic order, or give one to a crystal that really has none."], "caution": "Some of these results are doubtful; see the notes after them.", "values": {"gap_slope_with_pressure_meV_per_GPa": -4.4, "gap_slope_with_log_volume_eV": 0.33, "least_direct_gap_slope_with_log_volume_eV": 0.3, "log_moment_slope_with_log_volume": 0.02, "hydrostatic_bulk_modulus_GPa": 75.0}, "structure": {"cell": {"a": 5.078, "c": 38.152}, "sites": [["Ba", "3a", 0, 0, 0], ["Ba", "3b", 0, 0, 0.5], ["Ce", "6c", 0, 0, 0.2449], ["C", "6c", 0, 0, 0.1075], ["C", "6c", 0, 0, 0.3734], ["O", "18h", 0.1459, 0.8541, 0.3727], ["O", "18h", 0.1457, 0.8543, 0.1066], ["F", "6c", 0, 0, 0.1837]], "relaxed_in": "r²SCAN+U (U = 1 eV on Ce)", "starting_structure": "a measured one from the Crystallography Open Database"}, "ground_state": {"method": "r²SCAN+U", "program": "dft", "energy_above_hull_meV_per_atom": 2, "band_gap_eV": 1.95, "magnetic_order": "ferromagnetic", "kind_of_order_is_decided_in_this_method": false}, "notes_on_the_results": {"notes": ["With 2% less and more volume (steps of 0.02 in ln V), and the shape and atoms relaxed, in the same magnetic order, the pressure changes by +1.57 and −1.43 GPa, which is a bulk modulus of 75.0 GPa. Each 1% of volume changes a by 0.24% and c by 0.51%.", "The r²SCAN+U gap changes by −7 meV when squeezed and by +6 meV when stretched, so dE/d ln V is 0.33 eV and dE/dP is −4.4 meV per GPa.", "The least direct gap changes by −6 meV when squeezed and by +6 meV when stretched, so its dE/d ln V is 0.30 eV and its dE/dP is −4.0 meV per GPa.", "The integral of the spin density's size, which is 0.10 μB per atom, changes by −0.03% when squeezed and by +0.03% when stretched, so d ln m/d ln V is 0.02. The net moment doesn't change.", "A slope of under 1 eV in the volume is within the method's error, so even its sign is unsure.", "The remaining notes are on the crystal's structure and ground state.", "The magnetic order is undecided, since the lowest states are too close to rank with confidence."]}, "run_times": {"this_property": ["r²SCAN+U relaxation in a fixed cell, 5 runs (22 atoms, 169 k-points, spin-polarised): from 44 s (1 step) to 2.8 min (8 steps) on 16 vCPUs (AMD EPYC), summing to 8.2 min.", "r²SCAN+U single point with band energies, 3 runs (22 atoms, 169 k-points, bands at 26 k-points, spin-polarised): 27 to 33 s each on 16 vCPUs (AMD EPYC), summing to 92 s.", "Together these used 2.6 vCPU-hours."]}}